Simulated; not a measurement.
{"fragment": "Mo(CH2CHCH2)(CH2CHCH)", "formula": "MoC6H9", "face": "Mo(110)", "about": "Part of a network of reactions for the thermal atomic layer deposition of Mo on itself. The slab was cut from the crystal at rev-vdW-DF2's lattice (a = 3.149 Å), and is 6.7 Å thick, with its lowest 50% of atoms held. In rev-vdW-DF2's tests of this slab with Cl, CO and an adatom, a finer k-mesh than the energies' moved an energy of adsorption by up to 0.03 eV (1.5%), a wider cell (where the site was the same) by 0.02 eV (0.8%), and more held layers by 0.02 eV (0.9%), where the percentages are of those energies' mean size. ", "method": "Plane-wave PAW DFT. rev-vdW-DF2 made the structures and vibrations, from starts that learned potentials proposed, and r²SCAN+rVV10, optB88-vdW and RPBE are single points on those structures. optB88-vdW is close kin to rev-vdW-DF2, so their agreement shows little, and RPBE has no dispersion, so it binds large fragments too weakly. A star marks what is adsorbed. Each fragment is alone in its cell on a clean face, where a film that grows is crowded and rough. Energies are electronic, with no zero-point energy unless they say so. The slab is Mo64, with its lowest 32 atoms held, in a cell of 1.12 nm² by 25 Å, with a dipole correction. Its k-mesh is 2×2 shifted for structures and 3×3 for energies, which are extrapolated from a Gaussian smearing of 0.2 eV. Each energy had a search for lower electronic states. rev-vdW-DF2's also tested for a magnet, and the other methods have spin only where it found one. Free molecules and solids were relaxed in rev-vdW-DF2 too, in cells and meshes of their own, and each method has one cutoff for them and the slab. Atoms count as bonded within 1.22 times the sum of their covalent radii plus 0.1 Å, and hollows of different stacking aren't told apart. Wavenumbers are with the slab held still, so by the reduced mass the stretch of a bond to one of its atoms is too low, by up to about half where that atom is much the lighter.", "search": "The learned potential PET-MAD relaxed 112 starts, which were made by docking it at random sites. It then tried 96 changes to the lowest. Another learned potential relaxed 144 more starts. DFT relaxed 5 of the proposed structures.", "known_errors": ["Against 9 binding energies of H, O and small molecules on Ru, Rh and Ir, derived from measurements, the mean absolute error was 0.33 eV (29% of the mean size) in rev-vdW-DF2, 0.49 (43%) in r²SCAN+rVV10, 0.33 (29%) in optB88-vdW and 0.29 (25%) in RPBE. In rev-vdW-DF2, all of them were too strong. RPBE's error is mostly that of NH₃ and two alkanes, which it binds too weakly or not at all. In rev-vdW-DF2, 7 differences between them of over 0.2 eV (0.61 on average) were 25% off, and 100% had the right sign. So rev-vdW-DF2 missed our pass mark (0.2 eV and 25%, with differences under 50% off and 85% right in sign). Trends between faces are barely tested. No measured case had a halogen, a precursor or a large ligand, or was on Mo or a compound.", "In all 26 whole reactions that were checked against tabulated enthalpies (of metal halides, carbonyls and RuO₄), all four methods put the way from the gaseous precursor to the film too far uphill, by a mean 1.6 to 1.9 eV a molecule (47% to 57% of the mean size). Their spread doesn't show this error, and how it's shared among the steps is unknown.", "A random 75 early fragments were searched again, about three times as hard and from another seed. In rev-vdW-DF2 that found a state over 0.1 eV lower (3% of a mean formation energy) in 6 of them, by at most 0.8 eV. The larger ones among them had had about 50 to 65 starts on PET-MAD, where later ones have 112."], "first_starts_that_became_something_else_on_PET-MAD": {"Mo(CH2CHCH2)(CHCHCH)* + H*": 6, "MoH(CH2CHCH2)(CHCHCH)*": 3, "MoH(CH2CHCH)2*": 2, "Mo(CH2CHCH)2* + H*": 2, "others": 4}, "formation_energy_eV": {"reaction": "Mo(solid) + 6 CH4(g) → Mo(CH2CHCH2)(CH2CHCH)* + 7.5 H2(g)", "rev-vdW-DF2": 3.84, "r²SCAN+rVV10": 4.19, "optB88-vdW": 3.97, "RPBE": 6.17, "range": "2.33 eV, 51% of their mean size (0.35 eV without RPBE)", "signs": "agree"}, "in_rev-vdW-DF2": {"bonded": "Mo to 4 Mo; C to 1 Mo (×2); C to 3 Mo (×2); H to 1 Mo (×4); C to 2 Mo", "bonds_to_the_slab_Å": {"Mo1–Mo(s)": [2.47, 2.52, 2.77, 3.07], "C5–Mo(s)": [2.43], "C7–Mo(s)": [2.29, 2.37, 2.43], "H8–Mo(s)": [2.13], "H9–Mo(s)": [2.1], "C10–Mo(s)": [2.29, 2.35, 2.39], "H11–Mo(s)": [2.1], "C12–Mo(s)": [2.22], "C14–Mo(s)": [2.34, 2.39], "H16–Mo(s)": [2.16]}, "own_bonds_Å": {"Mo1–C2": 2.14, "Mo1–C5": 2.37, "C2–C5": 1.46, "C5–C7": 1.5, "C7–H9": 1.14, "Mo1–C10": 2.22, "C10–H11": 1.16, "C10–C12": 1.46, "C12–C14": 1.45}, "bader_charge_e": -1.59, "bader_charges_e": {"Mo1": 0.52, "C2": -0.29, "C5": -0.23, "C7": -0.46, "C10": -0.72, "C12": -0.16, "C14": -0.34}, "work_function_eV": {"clean": 4.84, "with_it": 3.98}, "d_band_centre_of_the_bonded_atoms_when_clean_eV": -0.21, "largest_move_of_a_slab_atom_Å": 0.21, "wavenumbers_cm-1": "95 131 137 176 194 206 241 255 290 332 355 364 380 420 478 500 507 542 619 650 703 735 760 861 883 949 980 1006 1042 1068 1127 1152 1168 1196 1270 1300 1308 1331 1377 2366 2488 2533 2564 2973 3000 3012 3035 3055", "poses_and_their_eV_above_it_on_the_structures_mesh": [["Mo to 4 Mo; C to 1 Mo (×2); C to 3 Mo (×2); H to 1 Mo (×4); C to 2 Mo", 0.0], ["Mo to 4 Mo; C to 1 Mo; C to 3 Mo; H to 1 Mo (×2); C to 2 Mo (×3)", 0.14], ["Mo to 4 Mo; C to 1 Mo (×2); C to 3 Mo (×2); H to 1 Mo (×3); C to 2 Mo", 0.17], ["Mo to 3 Mo; C to 1 Mo (×2); C to 3 Mo (×2); H to 1 Mo (×3); C to 2 Mo (×2)", 0.63]], "structure_Å": "Mo1 0.00 0.00 1.96; C2 0.39 -1.45 3.48; H3 0.66 -0.92 4.41; H4 -0.41 -2.20 3.61; C5 1.47 -1.76 2.57; H6 2.47 -1.43 2.87; C7 1.45 -3.02 1.77; H8 2.31 -3.68 2.10; H9 0.50 -3.60 2.05; C10 -0.42 2.17 1.69; H11 -1.50 1.96 2.04; C12 0.00 3.43 2.30; H13 -0.67 3.91 3.02; C14 1.29 4.02 2.03; H15 1.48 4.94 2.59; H16 2.17 3.30 2.09; Mo(s) -1.08 -1.18 0.07; Mo(s) -1.94 1.43 0.06; Mo(s) 1.73 -1.27 0.20; Mo(s) 0.86 1.33 -0.01; Mo(s) -0.12 -3.74 0.05; Mo(s) 2.67 -3.82 0.00; Mo(s) -0.11 3.96 0.15; Mo(s) 2.62 3.86 0.05"}, "doubts": ["Some of these results are doubtful; see the notes after them."], "notes_on_the_results": {"doubts": ["In DFT 1 of its 5 starts didn't stay whole, and the lowest of those became Mo(CH2CHCH2)(CHCHCH)* + H*, so this minimum may be a high and short-lived one, whose energy is no guide to how strongly the face binds it."]}, "run_times": ["a search for a fragment's poses with the learned potential PET-MAD (80 atoms): 787 s on 16 vCPUs (AMD EPYC).", "relaxations with a learned potential, and not DFT (80 atoms): 28 s on one shared H100.", "rev-vdW-DF2 relaxation of a slab, 6 runs (64 to 80 atoms): 29 to 311 s each on 16 vCPUs (AMD EPYC).", "rev-vdW-DF2 single point on a slab, with a search for lower electronic states, 3 runs (64 to 80 atoms): 20 to 388 s each on 16 vCPUs (AMD EPYC).", "r²SCAN+rVV10 single point on a slab, with a search for lower electronic states, 2 runs (64 to 80 atoms): 166 to 225 s each on 16 vCPUs (AMD EPYC).", "optB88-vdW single point on a slab, with a search for lower electronic states, 2 runs (64 to 80 atoms): 41 to 82 s each on 16 vCPUs (AMD EPYC).", "RPBE single point on a slab, with a search for lower electronic states, 2 runs (64 to 80 atoms): 45 to 75 s each on 16 vCPUs (AMD EPYC).", "rev-vdW-DF2 force constants of an adsorbate by finite differences in the DFT code, 3 runs (80 atoms): 587 to 944 s each on 16 vCPUs (AMD EPYC, Intel Xeon)."]}